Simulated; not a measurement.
{"material": "amorphous SiO₂/largely crystalline HfO₂ with an oxide layer of Ti", "family": "dipole layers between amorphous silica and largely crystalline hafnia", "design": {"dopant": "Ti", "codopant": null, "share": 50}, "added_cations_1e14_per_cm2": {"Ti": 7.26}, "method": "Learned potentials made this structure. NEP89 quenched the two films, and PET-MAD relaxed them, and then, with every mass set to 25 u, melted the middle of the stack at 5000 K, held it at 3200 K for 4.5 ps, cooled it to 1400 K in 9 ps and then to 100 K, and relaxed it. r²SCAN at 500 eV (PAW, Γ point, dipole correction) then relaxed it for up to 12 steps, towards 0.12 eV/Å. Atoms tagged 0 stayed where the potentials put them, and those tagged 2 moved as one body. The undoped stacks' and crystalline oxides' values were calculated beforehand in the DFT code, with the same PAW files. A threshold shift is the vacuum step of a blank, which is the same stack with a layer of HfO₂, less this stack's.", "check_against_measurements": "This method missed its check: for six elements, differences between mean shifts were 0.32 V off, where 0.25 was allowed and predicting no change gives 0.44. That supports a large change's direction, and not its size. The other quantities are unchecked. Measured with Ti alone, in other stacks: about +0.25 V for 1 nm of its oxide (Maeng et al., Applied Physics Letters 96, 082905, 2010).", "limits": "There is no silicon channel, gate metal or fixed charge, and the layer was put at the interface by hand. The potentials have no explicit long-range electrostatics. PET-MAD's energies favour large dipoles more than r²SCAN's do, so it probably exaggerates differences between layers. The slab's free faces can set its gap. The melt's height is fixed by an assumed volume for each oxide, which the added thickness mostly repeats.", "note": "This is one small glass. Its step scatters from glass to glass by 0.6 to 1.2 V, depending on the layer, so only the mean of many is a prediction. A state's shares are as the DFT code divides it among the atoms, and another division would give other shares.", "zero_of_the_shifts": "The blank only adds HfO₂ to HfO₂, which should shift nothing, yet its vacuum step lies 0.26 ± 0.05 V from that of the stack with no layer, for an unknown cause. So the zero of these shifts is unsure by about that much, and those from the blank were mostly more negative than the measured ones. This layer's mean shift is negative from the blank and positive from the stack with no layer, so the calculation doesn't show which way it moves a threshold.", "threshold_shift_of_all_cells_V": {"mean": -0.029, "standard_error": 0.062, "cells": 127, "mean_from_the_stack_with_no_layer": 0.234}, "r2SCAN": {"vacuum_step_hafnia_less_silica_eV": 0.503, "slab_gap_eV": 2.35, "highest_filled_state_shares": {"O": 0.94, "Si": 0.0, "Hf": 0.06, "Ti": 0.0}, "lowest_empty_state_shares": {"O": 0.22, "Si": 0.04, "Hf": 0.0, "Ti": 0.74}, "threshold_shift_V": -2.163, "largest_force_left_eV_per_angstrom": 0.072, "dopants": {"Ti": {"effective_coordination_number": 3.99, "oxygen_bond_angstrom": 1.824, "share_of_its_oxygens_on_Si": 0.38, "share_of_its_oxygens_on_Hf": 0.33}}, "Si_O_Si_bridges": 41, "oxygens_on_one_Si": 13, "O_O_bonds": 0}, "structure_from_the_learned_potentials": {"cell_angstrom": [10.5, 10.5, 29.0], "elements": "O O O O O O Si O O O O Si O Si O O O O O O Si Si O O O Si O O Si Si O O Si O O O Si Si O O O Si O Si O Si O O O O O Si Si Si O O Si Si O Si O Si O Si O O O Si O O O Si O Hf Hf O O Hf O Hf Hf O O Hf O O Hf O O O O O Hf Hf Hf O O O O O O Hf O Hf O O O Hf O Hf O Hf Hf Hf O O Hf O O O O O O Hf O O O O O O O O Hf O O O Hf Hf O O Hf Hf O O O O Ti O Ti O O O O Ti O O Ti Ti O Ti O O Ti Ti O O O O", "tags": "011100101001001010101011100101000010110010110100011001110010010011011101122211221122222221111111222122221222111221111121211112221121122121222111111111111111111111111111", "positions_angstrom": [[5.513, 0.102, 5.565], [9.517, 0.745, 9.847], [2.031, 5.691, 13.221], [5.897, 7.116, 10.644], [1.048, 9.253, 6.328], [4.401, 6.578, 8.453], [4.273, 3.757, 9.559], [0.268, 1.223, 5.524], [3.603, 3.422, 14.133], [9.171, 1.807, 7.51], [7.974, 6.078, 5.395], [4.049, 0.659, 16.72], [6.774, 4.021, 6.374], [9.333, 6.546, 8.137], [7.879, 0.279, 12.004], [2.059, 8.61, 8.642], [8.052, 7.839, 11.843], [5.366, 3.629, 8.455], [9.38, 6.717, 9.727], [2.837, 3.448, 9.015], [5.03, 7.758, 9.434], [8.251, 4.642, 6.174], [2.321, 0.397, 13.158], [7.968, 5.313, 11.458], [1.08, 7.22, 17.678], [6.03, 10.327, 8.579], [4.247, 4.987, 6.411], [6.262, 0.327, 10.064], [10.263, 1.562, 8.662], [2.36, 8.664, 10.216], [8.074, 7.434, 7.582], [4.642, 2.486, 6.156], [9.298, 1.867, 5.89], [9.106, 3.44, 5.452], [10.443, 0.804, 12.249], [2.879, 0.58, 6.064], [6.292, 0.208, 11.69], [1.317, 6.075, 11.842], [4.71, 0.629, 8.038], [7.489, 8.835, 5.469], [10.499, 5.64, 15.356], [4.408, 0.924, 6.448], [1.901, 7.362, 11.048], [1.518, 0.733, 11.83], [7.22, 0.104, 7.525], [6.023, 6.906, 15.112], [5.75, 8.758, 8.342], [9.016, 5.047, 7.563], [2.831, 7.26, 6.508], [5.298, 1.318, 12.308], [1.744, 10.039, 10.768], [1.318, 0.357, 6.444], [1.547, 7.996, 7.234], [1.577, 3.355, 10.142], [2.246, 4.133, 16.188], [1.432, 4.792, 10.815], [7.268, 7.373, 6.149], [4.265, 6.544, 6.831], [5.821, 9.268, 12.182], [5.257, 3.793, 6.843], [1.049, 0.831, 7.981], [6.43, 7.779, 12.084], [5.643, 7.14, 6.189], [7.098, 10.354, 5.913], [4.478, 3.94, 11.07], [3.968, 8.677, 10.231], [0.276, 7.023, 7.517], [9.104, 1.104, 11.384], [5.988, 7.089, 13.455], [0.284, 2.965, 9.294], [8.124, 0.929, 5.252], [8.919, 6.596, 11.276], [0.593, 2.113, 18.104], [0.552, 1.834, 23.318], [0.553, 7.089, 23.316], [5.805, 2.987, 23.739], [2.934, 10.454, 15.83], [4.372, 4.101, 16.121], [9.306, 8.238, 23.741], [9.303, 9.674, 22.212], [0.568, 0.74, 19.6], [9.297, 1.904, 19.913], [2.297, 8.236, 23.742], [7.552, 7.09, 23.321], [7.552, 0.585, 21.731], [4.052, 0.584, 21.729], [2.302, 4.423, 22.219], [5.803, 8.238, 23.748], [9.303, 5.796, 23.69], [5.882, 4.779, 20.068], [9.55, 3.24, 16.296], [2.285, 7.196, 19.947], [5.875, 8.525, 18.157], [2.368, 8.61, 18.555], [7.494, 0.837, 19.601], [7.55, 7.415, 18.098], [7.556, 3.311, 21.925], [4.052, 5.836, 21.734], [0.556, 5.827, 21.736], [7.496, 9.951, 18.072], [0.554, 3.302, 21.927], [4.052, 7.087, 23.32], [5.8, 0.547, 23.686], [2.301, 9.672, 22.211], [1.287, 8.448, 14.777], [0.552, 8.551, 21.918], [2.305, 5.794, 23.691], [5.804, 4.427, 22.215], [5.831, 7.206, 19.758], [4.205, 0.899, 19.75], [7.484, 6.152, 15.3], [5.802, 9.675, 22.217], [9.306, 4.425, 22.218], [7.54, 5.948, 19.545], [5.876, 8.16, 16.09], [9.235, 4.651, 20.09], [2.217, 3.441, 18.338], [5.804, 1.943, 19.628], [2.3, 2.984, 23.747], [6.195, 3.289, 15.984], [4.053, 3.31, 21.93], [10.262, 6.4, 12.145], [2.341, 4.644, 20.062], [4.179, 5.988, 19.593], [3.975, 4.659, 18.035], [9.301, 0.544, 23.685], [4.053, 8.558, 21.932], [0.552, 0.577, 21.733], [8.08, 1.444, 14.8], [9.455, 8.225, 16.335], [7.551, 5.837, 21.737], [9.266, 9.923, 20.052], [9.149, 8.726, 18.323], [9.303, 2.986, 23.744], [5.801, 5.796, 23.689], [2.456, 1.94, 19.72], [7.553, 1.841, 23.314], [0.607, 6.037, 19.636], [7.552, 8.558, 21.93], [2.301, 0.542, 23.683], [4.051, 1.837, 23.315], [9.416, 3.3, 18.442], [2.34, 9.928, 20.107], [9.463, 7.194, 19.633], [8.678, 2.646, 11.547], [0.67, 3.116, 13.877], [7.889, 3.917, 12.582], [0.578, 9.739, 18.204], [6.984, 1.72, 16.228], [8.232, 4.919, 17.689], [3.688, 2.149, 17.232], [0.545, 4.623, 18.238], [5.769, 9.892, 20.044], [8.721, 5.011, 15.863], [0.218, 0.736, 15.262], [2.001, 2.167, 11.174], [4.662, 2.989, 12.752], [1.571, 4.438, 14.542], [6.166, 3.764, 13.133], [1.579, 10.232, 14.712], [5.52, 0.619, 16.094], [8.728, 4.015, 14.122], [9.744, 2.227, 14.845], [0.4, 7.377, 15.964], [4.853, 5.831, 15.427], [4.021, 7.539, 18.111], [4.051, 10.16, 18.046], [7.829, 2.015, 17.846]]}, "structure_after_r2SCAN": {"cell_angstrom": [10.5, 10.5, 29.0], "elements": "O O O O O O Si O O O O Si O Si O O O O O O Si Si O O O Si O O Si Si O O Si O O O Si Si O O O Si O Si O Si O O O O O Si Si Si O O Si Si O Si O Si O Si O O O Si O O O Si O Hf Hf O O Hf O Hf Hf O O Hf O O Hf O O O O O Hf Hf Hf O O O O O O Hf O Hf O O O Hf O Hf O Hf Hf Hf O O Hf O O O O O O Hf O O O O O O O O Hf O O O Hf Hf O O Hf Hf O O O O Ti O Ti O O O O Ti O O Ti Ti O Ti O O Ti Ti O O O O", "tags": "011100101001001010101011100101000010110010110100011001110010010011011101122211221122222221111111222122221222111221111121211112221121122121222111111111111111111111111111", "positions_angstrom": [[5.513, 0.102, 5.565], [9.624, 0.698, 9.869], [2.314, 5.62, 13.168], [5.979, 7.111, 10.627], [1.048, 9.253, 6.328], [4.401, 6.578, 8.453], [4.276, 3.735, 9.564], [0.268, 1.223, 5.524], [4.039, 3.412, 14.103], [9.171, 1.807, 7.51], [7.974, 6.078, 5.395], [4.778, 0.513, 16.606], [6.774, 4.021, 6.374], [9.333, 6.546, 8.137], [7.979, 0.304, 11.996], [2.059, 8.61, 8.642], [8.224, 7.912, 11.688], [5.366, 3.629, 8.455], [9.491, 6.679, 9.711], [2.837, 3.448, 9.015], [5.067, 7.747, 9.445], [8.251, 4.642, 6.174], [2.584, 0.337, 13.021], [8.211, 5.346, 11.553], [1.803, 7.027, 17.565], [6.03, 10.327, 8.579], [4.247, 4.987, 6.411], [6.33, 0.324, 10.047], [10.263, 1.562, 8.662], [2.411, 8.578, 10.208], [8.074, 7.434, 7.582], [4.642, 2.486, 6.156], [9.298, 1.867, 5.89], [9.106, 3.44, 5.452], [10.555, 0.783, 12.328], [2.879, 0.58, 6.064], [6.406, 0.183, 11.671], [1.492, 5.997, 11.854], [4.71, 0.629, 8.038], [7.489, 8.835, 5.469], [11.039, 5.476, 15.34], [4.408, 0.924, 6.448], [2.122, 7.168, 10.924], [1.605, 0.63, 11.812], [7.22, 0.104, 7.525], [6.595, 6.805, 15.07], [5.75, 8.758, 8.342], [9.016, 5.047, 7.563], [2.831, 7.26, 6.508], [5.433, 1.299, 12.289], [1.662, 9.849, 10.828], [1.318, 0.357, 6.444], [1.547, 7.996, 7.234], [1.569, 3.285, 10.123], [2.859, 4.063, 16.157], [1.415, 4.663, 10.894], [7.268, 7.373, 6.149], [4.265, 6.544, 6.831], [5.953, 9.232, 12.147], [5.257, 3.793, 6.843], [1.049, 0.831, 7.981], [6.629, 7.773, 12.031], [5.643, 7.14, 6.189], [7.098, 10.354, 5.913], [4.563, 3.945, 11.057], [4.017, 8.704, 10.214], [0.276, 7.023, 7.517], [9.239, 1.087, 11.412], [6.401, 7.056, 13.43], [0.275, 2.988, 9.236], [8.124, 0.929, 5.252], [9.124, 6.634, 11.287], [1.321, 1.895, 18.032], [1.33, 1.55, 23.265], [1.33, 6.804, 23.263], [6.583, 2.703, 23.687], [3.756, 10.369, 15.557], [5.003, 3.982, 16.051], [10.084, 7.954, 23.688], [10.081, 9.39, 22.16], [1.329, 0.504, 19.542], [10.046, 1.653, 19.832], [3.075, 7.952, 23.69], [8.33, 6.806, 23.268], [8.33, 0.3, 21.679], [4.829, 0.3, 21.677], [3.08, 4.139, 22.167], [6.581, 7.954, 23.696], [10.081, 5.512, 23.637], [6.641, 4.523, 19.993], [10.167, 3.043, 16.197], [3.018, 6.937, 19.874], [6.652, 8.307, 18.153], [3.118, 8.357, 18.499], [8.242, 0.602, 19.553], [8.304, 7.185, 18.061], [8.334, 3.026, 21.872], [4.83, 5.552, 21.682], [1.333, 5.543, 21.684], [8.284, 9.714, 18.054], [1.332, 3.017, 21.874], [4.83, 6.802, 23.268], [6.577, 0.262, 23.634], [3.079, 9.387, 22.158], [1.972, 8.314, 14.714], [1.33, 8.267, 21.865], [3.083, 5.51, 23.638], [6.582, 4.143, 22.162], [6.596, 6.958, 19.738], [4.947, 0.622, 19.708], [8.044, 6.005, 15.182], [6.58, 9.391, 22.164], [10.084, 4.141, 22.166], [8.283, 5.705, 19.513], [6.554, 8.042, 16.07], [9.988, 4.387, 20.028], [2.936, 3.218, 18.278], [6.539, 1.676, 19.563], [3.078, 2.699, 23.695], [6.902, 3.274, 15.948], [4.831, 3.025, 21.877], [10.479, 6.511, 12.154], [3.099, 4.379, 20.006], [4.943, 5.748, 19.556], [4.686, 4.475, 17.957], [10.079, 0.26, 23.632], [4.831, 8.274, 21.879], [1.33, 0.293, 21.68], [8.686, 1.327, 14.679], [10.151, 8.076, 16.278], [8.329, 5.553, 21.684], [10.058, 9.668, 20.008], [9.917, 8.487, 18.301], [10.081, 2.702, 23.692], [6.578, 5.512, 23.636], [3.218, 1.683, 19.613], [8.331, 1.556, 23.261], [1.35, 5.773, 19.61], [8.329, 8.274, 21.877], [3.079, 0.257, 23.63], [4.829, 1.552, 23.263], [10.148, 3.066, 18.371], [3.123, 9.663, 20.048], [10.23, 6.94, 19.587], [8.905, 2.654, 11.461], [1.253, 2.963, 13.834], [8.275, 3.9, 12.626], [1.348, 9.526, 18.142], [7.689, 1.683, 16.175], [8.925, 4.712, 17.633], [4.352, 2.016, 17.035], [1.267, 4.4, 18.183], [6.506, 9.626, 19.962], [9.261, 4.841, 15.811], [0.847, 0.543, 15.279], [2.01, 2.003, 11.008], [5.008, 3.026, 12.694], [2.081, 4.321, 14.552], [6.544, 3.706, 13.135], [2.233, 10.092, 14.676], [6.288, 0.529, 16.065], [9.289, 3.888, 14.041], [10.378, 2.0, 14.763], [1.073, 7.211, 15.892], [5.416, 5.742, 15.392], [4.795, 7.335, 18.104], [4.73, 10.006, 17.913], [8.532, 1.812, 17.8]]}, "run_times": ["melt and quench of 2 cells with the learned potential PET-MAD, 64 runs (168 atoms): 2,288 to 5,323 s each on 4 vCPUs (AMD EPYC, Intel Xeon).", "r²SCAN relaxation, 128 runs (168 atoms): 71 to 881 s each on 16 vCPUs (AMD EPYC, Intel Xeon).", "HSE06 single point, 4 runs (168 atoms): 429 to 846 s each on 16 vCPUs (AMD EPYC, Intel Xeon)."]}